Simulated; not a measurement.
{"formula": "Au3NbTe4", "space_group": "P-43m", "property": "point defect", "of": {"defect": "F on Te's site"}, "method": {"name": "HSE06 supercell at one k-point, with the atoms held where r²SCAN+rVV10 left them after a search in PBEsol, and corrected for its size", "program": "VASP 6.6.1, with our DFT code for the band gap and the permittivities, and pydefect 0.10.1 for the correction"}, "notes": ["Charges from +1 to −1 were calculated, in a supercell of 48 atoms whose images lie 10.8 Å apart. There, at one mean-value k-point, away from Γ, VASP relaxed eleven defect structures with PBEsol, and then, with r²SCAN+rVV10, the best at each charge that the defect held. A relaxation stops, often at its first step in the second functional, once it is predicted to gain under 4 meV more in the first or 8 meV in the second, and that gain is counted. One that runs out of steps may have up to 50 meV left. The size correction (after Kumagai and Oba) uses a static permittivity of 11.1.", "Only the nearest neighbours are listed, so longer bonds may be left out.", "The remaining notes are on the crystal's structure and ground state.", "Without spin–orbit coupling, a narrow gap in r²SCAN+rVV10 of a compound of Sb, Te, Hg or Tl can be too wide as well as too narrow."], "values": {"host_band_gap_eV": 1.57, "stable_charges": [1, 0, -1], "transition_levels": [{"charges": "+1/0", "above_valence_band_eV": 0.87, "below_conduction_band_eV": 0.7}, {"charges": "0/-1", "above_valence_band_eV": 1.39, "below_conduction_band_eV": 0.19}]}, "structure": {"cell": {"a": 6.209}, "sites": [["Au", "3c", 0, 0.5, 0.5], ["Nb", "1b", 0.5, 0.5, 0.5], ["Te", "4e", 0.2462, 0.2462, 0.2462]], "relaxed_in": "r²SCAN+rVV10", "starting_structure": "a calculated one from the Alexandria database"}, "ground_state": {"method": "r²SCAN+rVV10", "program": "our DFT code", "energy_above_hull_meV_per_atom": 1, "magnetic_order": "none"}, "notes_on_the_results": {"notes": ["VASP then ran HSE06 on four of the defect's structures and on the perfect cell, with the atoms held. Those are the states that were stable in r²SCAN or might become so, and the hybrid hasn't tested any other charge. The valence-band top is the perfect cell's highest level, moved by r²SCAN's step from its k-point to the true top, and the gap of 1.6 eV is HSE06's by our DFT code. These values leave out spin–orbit coupling, which narrows the ground state's gap by 0.09 eV.", "As the Fermi level rises through the gap, the defect's charge goes from +1 to 0, then −1. (+1/0) lies 0.87 eV above the valence-band top and 0.70 eV below the conduction-band bottom. (0/−1) lies 1.39 eV above the valence-band top and 0.19 eV below the conduction-band bottom.", "Counting from the valence-band top, the study from r²SCAN+rVV10's energies, in the same gap, has (+1/0) at 0.92 eV; (0/−1) at 1.10 eV.", "At a charge of +1, it has 1 Nb at 1.90 Å, where Te had 3 Au at 2.70 Å and 1 Nb at 2.73 Å (of which 3 Au are now 3.12 Å away), and lies 1.1 Å off the site, and 3 Au atoms have moved 0.6 to 0.7 Å away from the defect's site. At a charge of 0, with one unpaired electron and 81% of the atoms' spin on one Nb, it has 1 Nb at 1.95 Å, where Te had 3 Au at 2.70 Å and 1 Nb at 2.73 Å (of which 3 Au are now 3.00 to 3.27 Å away), and lies 1.2 Å off the site, and 2 Au atoms have moved 0.7 to 0.8 Å away from the defect's site. At a charge of −1, it has 1 Nb at 1.99 Å and 2 Au at 2.89 Å, where Te had 3 Au at 2.70 Å and 1 Nb at 2.73 Å (of which 1 Au is now 3.14 Å away), and lies 1.6 Å off the site, and 2 Au atoms have moved 0.7 to 0.8 Å away from the defect's site."], "on_the_method": {"known_error": "Twenty donors' levels were 0.13 eV from measured ones on average, but the eight deeper than 0.1 eV were 0.3 off and the worst 1.2."}}, "run_times": {"this_property": ["Our DFT code, r²SCAN single point, 2 runs (8 atoms): 8 s (54 k-points) and 11 s (256 k-points) on 4 vCPUs (AMD EPYC).", "Our DFT code, r²SCAN single point with band energies, 2 runs (8 atoms, 54 k-points): 11 s (bands at 14 k-points) and 13 s (bands at 19 k-points) on 4 vCPUs (AMD EPYC).", "Our DFT code, HSE06 single point with band energies (8 atoms, 54 k-points, bands at 4 k-points): 65 s on 16 vCPUs (AMD EPYC).", "Our DFT code, r²SCAN single point with band energies (8 atoms, 5×5×5 k-mesh, bands at 4 k-points): 12 s on 4 vCPUs (AMD EPYC).", "Our DFT code, r²SCAN DFPT Γ-point phonons, permittivity and Born charges with their ground state (8 atoms, 5×5×5 k-mesh, further k-points of its own for the field's response): 48 s on 16 vCPUs (AMD EPYC).", "pydefect, finite-size charge corrections, 15 runs: 2 to 3 s each on 4 vCPUs (AMD EPYC), summing to 36 s.", "Its runs, timed or not, include those on the perfect crystal, and the semilocal search for the defect's structures."]}}